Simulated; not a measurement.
{"property": "XPS core-level shifts at a defect", "host": "Hf₀.₅Zr₀.₅O₂ in hafnia's polar orthorhombic form, with Hf and Zr in alternate (001) planes", "formula": "HfZrO4", "space_group": "Pc", "defect": "Y on a site of Hf next to Y on a site of Zr", "symbol": "Y_Hf–Y_Zr(0)", "charge": 0, "series": ["Core-level shifts of Y in Hf₀.₅Zr₀.₅O₂ in hafnia's polar orthorhombic form, with Hf and Zr in alternate (001) planes", "Core-level shifts of the host's atoms around a guest on a site of Hf next to Y on a site of Zr in Hf₀.₅Zr₀.₅O₂ in hafnia's polar orthorhombic form, with Hf and Zr in alternate (001) planes"], "method": "Every value is calculated by DFT, and not measured, in the plane-wave PAW program VASP 6.6.1. The cell has 144 sites, on a lattice from r²SCAN in our DFT code, with one mean-value k-point, a cutoff of 410 eV and the PAW files Hf_sv_GW, O, Y_sv and Zr_sv. The start is the lowest state of this charge in an earlier search of many sites, shapes and spins, in r²SCAN and HSE06, and in further HSE06 relaxations that bettered it. Its relaxation is in the meta-GGA r²SCAN, as a closed shell. That state's bonds, charges and core levels are used to choose at most three atoms, within 5.5 Å of the defect. On that structure, r²SCAN, the screened hybrid HSE06 and the GGA PBEsol give each one's binding energy as the difference of two total energies (ΔSCF), without and with a whole core hole. Its electron leaves the cell, the valence electrons relax, and the atoms and the other core electrons are held. The hole has no spin, and there is no spin–orbit coupling. Such an energy holds a constant of the PAW file, so only its shift is given, from a reference in the same supercell. Our own code aligns each cell with the perfect one by its far atoms' core levels, and takes out the potential of a charged defect's images, as Kumagai and Oba's point charges (Phys. Rev. B 89, 195205) in the crystal's calculated static permittivity. Bader charges are from critic2, with the smooth valence density summed in the whole density's basins, so they can differ from all-electron ones. The warm-ups start from neutral atoms' density, which in a charged cell draws a harmless warning from VASP's mixer (BRMIX).", "definitions": "A positive shift is to a higher binding energy. It's that between two peaks of one sample, with one Fermi level, in the limit of few defects. A defect that moves the Fermi level also moves all the peaks together, which isn't counted. A charged defect's own potential is counted, with no screening by free carriers or by a nearby defect of the other sign. The initial-state part is from the Kohn–Sham core level in the ground state, and the screening part is the rest, which is negative where the electrons screen the hole better than at the reference. The final state is the one that an SCF with a closed shell reached, and there are no satellites, widths or intensities. Few atoms lie beside a dilute defect, so a shift doesn't show that its peak could be seen. A small v is a vacancy.", "lab_check": "This method missed its lab check, whose mark was a mean miss of 25%. On 36 shifts of a host's atom with one or two known bonds changed, r²SCAN's mean miss was 0.63 eV, or 56% of the measured shifts' mean size (59% in HSE06 and 52% in PBEsol). Of the 34 that were measured at 0.3 eV or more, it gave 33 the right sign and 1 almost no shift, but it gave the smaller shift of Si–H in silicon the wrong sign. All are lines of O, C, Si, Ge or As, so no metal's line was checked, and none was measured at a lone defect in a bulk crystal. They are of the same bond at a surface, at an interface or in a film, where its strain, screening and charge differ. Our shift was too large in 13 of the 14 where our defect was charged (mostly O–H), and too small in 15 of the 22 where it was neutral. On 6 shifts between two forms of a guest, mostly in heavily doped or implanted samples, r²SCAN's mean miss was 2.55 eV (89%), with every sign right. Most of that miss is from two shifts in SiO₂ between forms of opposite charge, which it made about 2.5 times too large.", "known_error": "In our tests in r²SCAN, a cell about twice as large moved 35 shifts at 16 charged defects by a mean 0.02 eV (1.5% of their mean size) and at most 0.08, and 12 shifts at 6 neutral ones by a mean 0.04 eV (6%) and at most 0.15, at a deep defect in silicon. A cutoff of 600 eV with harder PAW files for the light elements moved 20 shifts by a mean 0.01 eV (0.7%). Like atoms' core levels in the perfect cells differ by up to 0.04 eV, and mostly by under 0.01, so a shift of under 0.1 eV means little. Searching 61 defects again, with three times the random moves, found a lower state at 7 of their 183 stable charges (4%).", "lines": [{"line": "Y 3d", "atom": "Y1", "which": "the defect's own Y", "neighbours_in_r²SCAN": "7 O at 2.23 to 2.35 Å", "Bader_charge_in_r²SCAN_e": 2.24, "against": "the line of Y_Hf(-1) in the same crystal", "shift_eV": {"r²SCAN": 0.18, "HSE06": 0.17, "PBEsol": 0.18}, "agreement_between_methods": "The three methods agree on the sign. They span 0.01 eV, or 6% of their mean size.", "parts_in_r²SCAN_eV": {"initial_state": 0.17, "screening": 0.01}, "alignment_and_images_included_in_r²SCAN_eV": 0.06, "reference_sites_in_r²SCAN": [{"neighbours": "7 O at 2.16 to 2.35 Å", "Bader_charge_e": 2.24}]}, {"line": "Y 3d", "atom": "Y2", "which": "the defect's own Y", "neighbours_in_r²SCAN": "8 O at 2.15 to 2.78 Å", "Bader_charge_in_r²SCAN_e": 2.25, "against": "the line of Y_Hf(-1) in the same crystal", "shift_eV": {"r²SCAN": 0.35, "HSE06": 0.36, "PBEsol": 0.33}, "agreement_between_methods": "The three methods agree on the sign. They span 0.03 eV, or 9% of their mean size.", "parts_in_r²SCAN_eV": {"initial_state": 0.35, "screening": 0.0}, "alignment_and_images_included_in_r²SCAN_eV": 0.06, "reference_sites_in_r²SCAN": [{"neighbours": "7 O at 2.16 to 2.35 Å", "Bader_charge_e": 2.24}]}, {"line": "O 1s", "atom": "O4", "which": "the O whose bonds the defect changes most, or one of several such, which is on or near a site of its own, 2.2 Å from the nearest part of the defect", "neighbours_in_r²SCAN": "1 Hf at 2.06 Å, 1 Zr at 2.18 Å and 2 Y at 2.19 to 2.29 Å", "Bader_charge_in_r²SCAN_e": -1.36, "against": "the line of O on the same kind of site in the perfect crystal", "shift_eV": {"r²SCAN": -0.44, "HSE06": -0.47, "PBEsol": -0.4}, "shift_from_the_mean_line_of_all_its_sites_eV": {"r²SCAN": -0.21, "HSE06": -0.22, "PBEsol": -0.17}, "agreement_between_methods": "The three methods agree on the sign. They span 0.07 eV, or 16% of their mean size.", "parts_in_r²SCAN_eV": {"initial_state": -0.54, "screening": 0.1}, "alignment_and_images_included_in_r²SCAN_eV": -0.12, "reference_sites_in_r²SCAN": [{"share": 0.25, "neighbours": "2 Hf at 2.12 to 2.24 Å and 2 Zr at 2.15 to 2.26 Å", "Bader_charge_e": -1.34, "shift_from_the_mean_eV": 0.21}, {"is_this_atom's": true, "share": 0.25, "neighbours": "2 Hf at 2.13 to 2.25 Å and 2 Zr at 2.13 to 2.26 Å", "Bader_charge_e": -1.34, "shift_from_the_mean_eV": 0.23}, {"share": 0.25, "neighbours": "2 Hf at 2.04 to 2.13 Å and 1 Zr at 2.17 Å", "Bader_charge_e": -1.32, "shift_from_the_mean_eV": -0.22}, {"share": 0.25, "neighbours": "2 Zr at 2.04 to 2.16 Å and 1 Hf at 2.13 Å", "Bader_charge_e": -1.32, "shift_from_the_mean_eV": -0.22}]}], "structure_in_r²SCAN": {"shape": "One Y lies on a 7-fold site of Hf, with 7 O at 2.23 to 2.35 Å. One Y lies on a 7-fold site of Zr, with 8 O at 2.15 to 2.78 Å. Those two atoms are 3.81 Å apart. Of the host's other atoms, these have drawn together: O–O from 2.72 to 1.50 Å. Of the host's other atoms, these have drawn apart: O–Hf from 2.14 to 2.99 Å.", "largest_force_eV_per_Å": 0.03, "triplet_above_the_closed_shell_at_this_structure_and_k_point_eV": 3.4, "nearest_and_most_shifted_atoms": {"columns": "atom, x, y and z (Å from the defect's middle), Bader charge (e), and initial-state shift (eV; O 1s and Y 3d) from its own site in the perfect crystal, or for one of the defect's own atoms from its reference", "rows": ["Y1 1.415 -0.011 1.274 +2.24 +0.17", "Y2 -1.414 0.012 -1.274 +2.25 +0.35", "O3 -0.562 1.764 -2.178 -1.32 -0.52", "O4 -0.105 -1.176 0.019 -1.36 -0.54", "O5 0.018 -1.100 2.622 -1.35 -0.31", "O6 0.213 1.602 0.317 -1.35 +0.05", "O7 3.234 1.047 0.479 -1.34 -0.22", "O8 -3.253 1.035 -2.122 -1.31 -0.36", "O9 2.045 1.009 3.208 -1.33 -0.22", "O10 -2.582 -1.466 -2.565 -1.35 -0.33", "O11 2.620 -1.492 -0.037 -1.36 -0.36", "O12 0.161 -1.085 -2.592 -1.34 -0.19", "O13 2.759 -1.439 2.564 -1.34 -0.30", "O14 -2.734 -1.416 0.095 -1.34 -0.11", "O15 -2.455 1.244 0.580 -0.75 +2.93", "O16 -0.598 1.642 2.973 -1.34 +0.09", "O17 -3.918 1.562 0.497 -0.72 +2.87"]}, "references": {"Y_Hf(-1)": "One Y lies on a 7-fold site of Hf, with 7 O at 2.16 to 2.35 Å."}, "primitive_cell_Å": ["0.0000 5.0511 0.0000", "-0.0077 0.0000 5.0781", "5.2654 0.0000 -0.0080"], "supercell_matrix": [[-2, 1, -1], [1, -2, -1], [-1, -2, 1]], "nearest_image_Å": 12.5}, "run_times": ["r²SCAN relaxation in VASP, with core levels and a triplet's single point, 2 runs (144 atoms): 928 to 1,463 s each on 16 vCPUs (AMD EPYC).", "r²SCAN relaxation of the perfect cell in VASP, with core levels (144 atoms): 748 s on 16 vCPUs (AMD EPYC).", "r²SCAN single point in VASP, and its Bader charges in critic2, 3 runs (144 atoms): 177 to 261 s each on 16 vCPUs (AMD EPYC, Intel Xeon).", "r²SCAN single points without a core hole and with each, in VASP, from a semilocal warm-up, 3 runs (144 atoms): 1,071 to 1,619 s each on 16 vCPUs (AMD EPYC).", "HSE06 single point without a core hole, in VASP, from a semilocal warm-up, 3 runs (144 atoms): 1,276 to 1,587 s each on 16 vCPUs (AMD EPYC, Intel Xeon).", "HSE06 single point with a core hole, in VASP, from a semilocal warm-up, 8 runs (144 atoms): 953 to 1,896 s each on 16 vCPUs (AMD EPYC, Intel Xeon).", "PBEsol single points without a core hole and with each, in VASP, from a semilocal warm-up, 3 runs (144 atoms): 399 to 733 s each on 16 vCPUs (AMD EPYC).", "PBEsol single point without a core hole, in VASP, from a semilocal warm-up (144 atoms): 122 s on 16 vCPUs (AMD EPYC)."]}